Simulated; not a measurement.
{"formula": "Ag2InAlSe4", "space_group": "I-4", "property": "point defect", "of": {"defect": "F on Se's site"}, "method": {"name": "r²SCAN+rVV10 supercell at one k-point, searched from several starting structures in PBEsol, corrected for its size, and set against HSE06's band edges", "program": "VASP 6.6.1, with our DFT code for the band edges and the permittivity, and pydefect 0.10.1 for the correction", "known_error": "Twenty donors' levels were 0.15 eV from measured ones on average, but the seven deeper than 0.1 eV were 0.4 off and the worst 1.4; formation energies were 0.5 eV off for Schottky and Frenkel pairs, nearly all in halides, and a like calculation of neutral oxygen vacancies was 0.8 eV off."}, "notes": ["Charges from +1 to −1 were calculated, in a supercell of 48 atoms whose images lie 11.1 Å apart. There, at one mean-value k-point, away from Γ, VASP relaxed nine defect structures with PBEsol, and then, with r²SCAN+rVV10, the best at each charge that the defect held. A relaxation stops, often at its first step in the second functional, once it is predicted to gain under 4 meV more in the first or 8 meV in the second, and that gain is counted. One that runs out of steps may have up to 50 meV left. The size correction (after Kumagai and Oba) uses a static permittivity of 9.6 to 9.7 by axis.", "F₂ is taken as no richer than at 1000 K and 1 bar, and all else is at 0 K.", "Only the nearest neighbours are listed, so longer bonds may be left out.", "The remaining notes are on the crystal's structure and ground state.", "r²SCAN+rVV10 puts Cu's and Ag's filled d levels too high, so such a compound's gap is typically 0.6 to 1.1 eV too narrow, and can close."], "structure": {"cell": {"a": 6.051, "c": 11.316}, "sites": [["Ag", "2a", 0, 0, 0], ["Ag", "2c", 0, 0.5, 0.25], ["In", "2b", 0, 0, 0.5], ["Al", "2d", 0, 0.5, 0.75], ["Se", "8g", 0.2292, 0.2652, 0.632]], "relaxed_in": "r²SCAN+rVV10", "starting_structure": "a calculated one from the Materials Project"}, "values": {"host_band_gap_eV": 1.61, "stable_charges": [1, -1], "transition_levels": [{"charges": "+1/-1", "above_valence_band_eV": 1.01, "below_conduction_band_eV": 0.6}], "formation_energy_with_fermi_level_at_valence_band_top_eV": {"+1": 1.02, "-1": 3.04}, "formation_energy_with_fermi_level_in_mid_gap_eV": 1.83, "growth_for_these_energies": {"favours_the_defect": "most", "chemical_potentials_from_elements_at_0_K_eV": {"F": -4.65, "Se": -0.59}, "in_equilibrium_with": ["elemental Ag", "solid AgAlSe₂ from the Materials Project", "solid AlF₃ from the Materials Project", "solid AgIn₃Se₅ (structure by analogy)"]}}, "ground_state": {"method": "r²SCAN+rVV10", "program": "our DFT code", "energy_above_hull_meV_per_atom": 1, "magnetic_order": "none"}, "notes_on_the_results": {"notes": ["Aligned by the mean electrostatic potential, HSE06's valence-band top lies 0.38 eV below r²SCAN+rVV10's, and its conduction-band bottom 0.21 eV above r²SCAN+rVV10's, whose gap is 1.02 eV with the supercell's settings. Unless it is said below, a deep level stays put while those edges move, so its depth changes by that edge's shift.", "The level (+1/−1) takes more than one electron at once (negative U), and there the charge 0 lies 0.19 eV higher with its electron self-trapped (and its self-interaction taken out).", "At a charge of +1, it has 1 Al at 1.75 Å and 1 In at 2.36 Å, where Se had 1 Al at 2.39 Å, 1 In at 2.59 Å and 2 Ag at 2.64 Å (of which 2 Ag are now 3.93 to 4.10 Å away), and lies 1.0 Å off the site, and 2 Ag atoms have moved 0.7 Å away from the defect's site. At a charge of −1, it has 1 Al at 1.69 Å, 1 Ag at 2.67 Å and 1 In at 2.69 Å, where Se had 1 Al at 2.39 Å, 1 In at 2.59 Å and 2 Ag at 2.64 Å (of which 1 Ag is now 3.08 Å away), and lies 1.2 Å off the site, and one In atom has moved 1.0 Å towards the defect's site.", "The following capture's numbers are only for information, and aren't settled, since one of its two states is never stable. At a charge of 0 the defect can capture a hole from the valence-band top, which frees 1.20 eV. The atoms then move, by 11.4 amu^½ Å in mass-weighted distance, and give 0.65 eV to phonons, so the emission peaks at 0.55 eV. Of that relaxation, 0.06 eV is the correction for the cell's size, mostly for the ions' polarisation beyond it. The motion and its forces are only those within the cell. By the forces that set off that motion, the phonons' mean energy is 17 meV, and so the Huang–Rhys factor is 37. That makes the band 0.25 eV wide at half its height in the cold, and 0.44 eV at 300 K. The two states' parabolas cross 0.12 eV up, which is the classical barrier to capture without light. Any error in HSE06's gap passes into these energies. This capture is at the level (+1/0), 1.20 eV above the valence-band top and 0.41 eV below the conduction-band bottom. That isn't among the levels above, since the state at a charge of 0 misses being stable by 0.19 eV where it comes nearest. In that state the electron traps itself. 34% of its orbital is on one In, with 32% in all on three Se nearby. The In's bond to F, of 2.36 Å, lengthens by 0.22 Å, and its 3 bonds to Se, of 2.56 Å, lengthen by between 0.12 and 0.17 Å. The In moves 0.41 Å relative to those neighbours.", "With the Fermi level at the valence-band top, the formation energy is 2.22 eV at a charge of 0. By these runs that charge is never stable."]}, "run_times": {"this_property": ["Our DFT code, r²SCAN single point, 2 runs (8 atoms): 12 s (200 k-points) and 14 s (4×4×4 k-mesh) on 4 vCPUs.", "Our DFT code, r²SCAN single point with band energies, 3 runs (8 atoms): from 7 s (5×5×5 k-mesh, bands at 4 k-points) to 13 s (4×4×4 k-mesh, bands at 3 k-points) on 4 vCPUs, summing to 31 s.", "Our DFT code, HSE06 single point with band energies (8 atoms, 75 k-points, bands at 2 k-points): 43 s on 16 vCPUs (AMD EPYC).", "Our DFT code, r²SCAN DFPT Γ-point phonons, permittivity and Born charges with their ground state (8 atoms, 5×5×5 k-mesh, 8×8×8 k-mesh for the density and further k-points of its own for the field's response): 3.4 min on 4 vCPUs (AMD EPYC).", "pydefect, finite-size charge corrections, 11 runs: 1 to 2 s each on 4 vCPUs, summing to 20 s.", "Its runs, timed or not, include those on the perfect crystal, and any on an element, but not those behind its hull of competing phases."]}}